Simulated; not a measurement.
{"material": "amorphous La₂O₃", "defect": "Sn in place of La", "method": "These results are calculated by density functional theory, in the hybrid HSE06 unless a key names another functional. The film is modelled by 6 periodic cells, with no surface, which were chosen from 9 for a low energy and a wide gap. First the learned potential PET-MAD-S 1.6 quenched them from the melt at about 400 K/ps, with springs to keep hot anions from pairing. r²SCAN then aged each by keeping whichever of over 100 local disturbances lowered it, and r²SCAN+rVV10 relaxed it to zero stress. Plain r²SCAN then relaxed its atoms once more. Each site is a random La atom of a cell. The film only relaxes about the defect, and isn't melted or annealed with it, so an impurity that was there during growth may be bonded otherwise. Our plane-wave PAW DFT code relaxed each charge at fixed volume and spin, first in r²SCAN (500 eV) from distorted starts and from the neighbouring charges' structures, and then in HSE06 (450 eV) from the best of those, at Γ. Spin–orbit coupling and zero-point motion are left out. Charged cells have Kumagai and Oba's correction, and vertical levels that of Gake et al., both in our own code, with the film's dielectric constants from perturbation theory in r²SCAN, at Γ in one to three of its cells.", "known_error": "In our tests, mostly on vacancies, H and main-group guests in oxides and nitrides, a site's thermodynamic level in HSE06 moved by 0.05 eV in VASP at the same structures (root mean square), by 0.2 in a cell four times as large, and by 0.2 with 60% more starts, which moved a mean of six sites by 0.1. Most hardly moved, and a few by 1 eV or more. Those starts moved HSE06's vertical levels by 0.4 eV, and formation energies in both HSE06 and r²SCAN by 0.2, apart from two sites in Si₃N₄. Where we compared them, HSE06's gaps of such cells lay from about 1.5 eV under measured ones (SiO₂ and AlN) to about 1 over (Nb₂O₅), so whether a level near an edge is in a real film's gap isn't settled.", "check_against_measurements": "In HSE06, eleven vertical levels in amorphous oxides were 0.9 eV from measured absorption, photoemission and detrapping energies (root mean square), which misses our bar of 0.6, though an absorption also has the attraction that these leave out. The error in a change was 1.2 eV, against 2.1 for predicting none. HSE06's thermodynamic levels in two silicate glasses failed against redox potentials in melts: under 80% of pairs were in order, and changes were worse than predicting none. A melt compensates each charge and these cells don't, and the errors follow the defect's charge, by about 1 eV for each unit.", "definitions": "A level is the Fermi level at which two relaxed charges are equal in energy, whatever barrier lies between them. A vertical level keeps the atoms of its first charge, and has no attraction between electron and hole. Each method's edges are its own highest filled and lowest empty levels of the same cell with nothing added. They can be tail states, and they and the film's own traps can lie on the miscoordinated atoms that a fast quench leaves. U is the level at which a charge gains an electron less that at which it loses one. It is given only at sites where every carrier is on or beside the defect, and the spin on the Sn changes in both steps with no bond between anions made or broken, so its mean needn't be the difference of the mean levels. A carrier counts as spread if under about half of it lies in a sphere of 15 atoms' volume. So small a cell can't hold a shallow, hydrogen-like state. A state with no unpaired electron is spin-restricted. Each method has its own state of each charge, which is the lowest that it found, except that one with a spread carrier has to be 0.7 eV lower to count, and one with a carrier trapped elsewhere 0.5 eV. Charges that weren't tried can be lower, as the film itself can trap further carriers. A bond is any contact within 0.45 Å of the covalent radii's sum that no third atom bridges at over 80°. Formation energies have the Fermi level at the method's own valence edge, and exchange atoms with grey Sn and double hcp La. They leave out what the glass itself gained, where undoing the defect shows a gain. If the Sn held all the change, its formal valence would be the charge plus 3. An atom's spin or share is that in its Voronoi cell.", "charges_tried": ["+1", "0", "−1"], "site": "2 of 6", "place_angstrom": [4.78, 1.64, 3.23], "bonds_of_the_La_that_was_there_in_r2scan": "O at 2.31, O at 2.40, O at 2.42, O at 2.45, O at 2.50, O at 2.73 Å", "the_host_cells_atoms_by_number_of_bonds_in_r2scan": {"La": {"5": 3, "6": 22, "7": 17}, "O": {"3": 2, "4": 45, "5": 16}}, "structure_before_relaxing_made_from_the_r2scan_host": {"lattice_angstrom": [[12.335, 0.01, 0.877], [-0.002, 11.913, -0.196], [0.878, -0.191, 12.396]], "positions_angstrom": {"La1": [11.72, 5.11, 2.46], "La2": [-0.55, 11.29, 6.89], "La3": [0.9, 1.71, 1.1], "La4": [11.91, 8.24, 10.0], "La5": [2.47, 1.95, 6.88], "La6": [9.35, 4.81, 5.57], "La7": [5.28, 7.83, 4.28], "La8": [2.35, 6.82, 10.93], "La9": [1.89, 8.21, 2.51], "La10": [5.73, 7.85, 12.79], "La11": [8.53, 6.84, 8.87], "La12": [2.26, 8.27, 6.53], "La13": [7.99, 1.18, 5.45], "La14": [11.58, 1.24, 11.37], "La15": [8.39, 9.95, 6.96], "La16": [6.01, 4.24, 5.28], "La17": [12.45, 4.73, 8.74], "La18": [10.78, 10.87, 4.15], "La19": [6.68, 4.96, 1.93], "La20": [8.9, 7.6, 3.57], "La21": [12.09, 2.6, 5.4], "La22": [7.6, 1.67, 12.26], "La23": [9.28, 2.29, 2.24], "La24": [8.81, 10.61, 10.52], "La25": [5.71, 0.94, 9.25], "La26": [4.99, 11.0, 5.89], "La27": [4.18, 5.23, 8.03], "La28": [11.47, 10.15, 0.89], "La29": [1.86, 11.37, 3.78], "La30": [7.36, 10.86, 2.18], "La31": [6.46, 4.61, 10.71], "La32": [4.02, 11.33, 0.02], "La33": [5.31, 8.68, 8.92], "La34": [8.42, 8.11, 0.33], "La35": [2.36, 10.85, 9.66], "La36": [3.16, 4.82, 1.18], "La37": [2.68, 2.66, 10.33], "La38": [10.42, 4.86, 11.69], "La39": [9.26, 2.66, 8.71], "La40": [11.43, 7.8, 6.16], "La41": [2.6, 4.99, 4.57], "O42": [13.7, 0.99, 9.83], "O43": [10.68, 9.62, 11.58], "O44": [9.04, 0.3, 3.48], "O45": [5.75, 0.48, 1.49], "O46": [4.12, 3.51, 6.28], "O47": [9.9, 0.02, 6.37], "O48": [3.83, 12.54, 10.68], "O49": [4.22, 10.81, 8.15], "O50": [10.41, 9.34, 8.23], "O51": [6.82, 8.51, 2.63], "O52": [7.16, 2.91, 3.63], "O53": [9.44, 6.22, 1.58], "O54": [1.07, 9.84, 7.94], "O55": [4.53, 5.93, 11.65], "O56": [6.68, -0.18, 10.95], "O57": [13.6, 3.72, 6.82], "O58": [6.92, 11.98, 7.09], "O59": [12.28, 0.83, 3.84], "O60": [8.77, 4.7, 9.81], "O61": [4.46, 9.42, 14.0], "O62": [2.85, 0.79, 2.04], "O63": [1.49, 7.08, 4.57], "O64": [8.97, 3.46, 13.06], "O65": [13.6, 8.9, 11.7], "O66": [9.36, 6.72, 6.78], "O67": [0.82, 0.82, 5.74], "O68": [2.44, 3.52, 12.39], "O69": [7.61, 9.08, 9.07], "O70": [3.99, 6.8, 2.36], "O71": [4.2, 6.32, 5.82], "O72": [7.81, 3.28, 6.62], "O73": [9.55, 9.46, 2.18], "O74": [2.21, 4.11, 8.59], "O75": [9.97, 7.04, 10.69], "O76": [10.15, 0.45, 9.63], "O77": [0.04, 12.14, -0.8], "O78": [4.74, 3.26, 9.47], "O79": [6.17, 6.3, 8.95], "O80": [8.75, 0.69, 0.34], "O81": [6.63, 6.41, 0.06], "O82": [4.5, 4.07, 3.35], "O83": [7.11, 6.02, 4.21], "O84": [11.06, 3.02, 0.91], "O85": [7.36, 2.37, 10.06], "O86": [0.24, 6.95, 7.19], "O87": [5.2, 3.7, 0.49], "O88": [6.73, 9.67, 0.01], "O89": [1.15, 6.62, 0.94], "O90": [3.41, 9.48, 4.81], "O91": [10.41, 3.51, 3.92], "O92": [3.61, 9.33, -1.38], "O93": [6.29, -0.03, 4.3], "O94": [11.18, 3.22, 10.17], "O95": [3.25, 7.37, 8.6], "O96": [12.62, 5.98, 11.01], "O97": [12.51, -1.95, 6.03], "O98": [9.59, 9.13, 5.15], "O99": [1.11, 3.88, 2.87], "O100": [6.24, 9.04, 6.2], "O101": [10.73, 3.74, 7.1], "O102": [12.7, 9.93, 2.89], "O103": [10.87, 6.38, 4.28], "O104": [3.54, 0.73, 5.07], "Sn105": [4.78, 1.64, 3.23]}}, "gap_in_hse06_ev": 4.82, "gap_in_r2scan_ev": 3.8, "levels": [{"charges": "+1/0", "above_valence_edge_in_hse06_ev": 3.49, "below_conduction_edge_in_hse06_ev": 1.34, "above_valence_edge_in_r2scan_ev": 2.71}, {"charges": "0/−1", "above_valence_edge_in_hse06_ev": 1.98, "below_conduction_edge_in_hse06_ev": 2.84, "above_valence_edge_in_r2scan_ev": 1.32}, {"charges": "+1/−1", "above_valence_edge_in_hse06_ev": 2.74, "below_conduction_edge_in_hse06_ev": 2.09, "above_valence_edge_in_r2scan_ev": 2.02}], "vertical_levels": [{"from_charge": "0", "to_charge": "+1", "above_valence_edge_in_hse06_ev": 1.73, "below_conduction_edge_in_hse06_ev": 3.09}, {"from_charge": "0", "to_charge": "−1", "above_valence_edge_in_hse06_ev": 4.0, "below_conduction_edge_in_hse06_ev": 0.83}, {"from_charge": "−1", "to_charge": "0", "above_valence_edge_in_hse06_ev": 0.41, "below_conduction_edge_in_hse06_ev": 4.41}], "u_by_charge_in_hse06_ev": {"0": -1.5}, "states_in_hse06": [{"charge": "+1", "unpaired_electrons": 0, "lowest_of_the_charges_tried_at_fermi_levels": "below 2.74 eV", "formation_energy_in_r2scan_ev": 3.09, "correction_included_in_hse06_ev": 0.02, "bonds_of_the_added_Sn": "O at 1.99, O at 2.03, O at 2.04, O at 2.06, O at 2.06 Å", "unpaired_electrons_tried_in_either_method": [0], "starts": {"HSE06": 1, "r²SCAN": 13}, "largest_force_ev_per_angstrom": 0.037, "relaxed_positions_of_atoms_that_moved_over_0.15_angstrom": {"La1": [12.06, 4.72, 2.46], "La2": [-0.42, 11.36, 6.77], "La3": [1.29, 1.21, 0.98], "La4": [11.7, 8.31, 9.98], "La5": [2.63, 2.13, 7.02], "La6": [9.5, 4.87, 5.39], "La7": [5.04, 7.9, 4.47], "La8": [2.15, 6.94, 10.9], "La9": [0.96, 8.16, 2.5], "La10": [4.93, 7.62, 13.15], "La11": [8.41, 6.68, 8.82], "La13": [8.23, 0.93, 5.77], "La14": [11.73, 1.52, 11.28], "La15": [8.06, 9.15, 6.29], "La16": [6.13, 3.86, 5.24], "La18": [10.96, 11.01, 4.11], "La19": [6.64, 5.25, 1.79], "La20": [9.29, 7.75, 3.02], "La21": [12.19, 2.43, 5.49], "La22": [7.74, 1.55, 12.42], "La24": [8.83, 10.82, 9.57], "La25": [5.73, 0.76, 9.6], "La26": [5.07, 11.0, 6.35], "La28": [10.63, 10.45, 0.57], "La29": [2.24, 11.28, 3.91], "La30": [7.19, 10.68, 2.74], "La31": [6.31, 4.42, 10.64], "La32": [4.2, 11.11, 0.3], "La33": [5.28, 8.6, 9.2], "La34": [7.55, 8.38, -0.26], "La35": [2.24, 10.89, 9.86], "La36": [3.23, 4.5, 1.18], "La37": [2.85, 2.92, 10.43], "La38": [10.38, 5.0, 11.74], "O42": [13.94, 1.17, 10.01], "O43": [10.18, 9.75, 11.14], "O45": [5.86, 0.52, 1.9], "O46": [4.09, 3.78, 6.26], "O47": [10.53, 0.64, 6.16], "O48": [3.74, 12.4, 11.25], "O49": [4.31, 10.83, 8.55], "O50": [10.2, 9.58, 7.98], "O51": [7.2, 8.4, 3.99], "O52": [6.64, 1.91, 4.19], "O53": [8.51, 6.57, 1.11], "O55": [3.94, 5.07, 11.12], "O56": [6.77, -0.41, 11.31], "O58": [7.27, 11.82, 7.71], "O59": [12.7, 0.6, 3.85], "O60": [8.59, 4.66, 9.86], "O61": [3.58, 9.39, 14.42], "O62": [3.23, 0.74, 2.27], "O64": [8.87, 3.46, 13.28], "O65": [13.17, 9.05, 11.68], "O66": [9.16, 6.9, 6.59], "O67": [1.2, 0.77, 5.83], "O68": [2.34, 3.17, 12.7], "O69": [7.57, 8.74, 9.65], "O70": [4.31, 6.37, 2.69], "O71": [3.91, 6.55, 5.97], "O72": [7.98, 3.2, 6.51], "O73": [8.68, 9.47, 1.53], "O75": [9.83, 6.99, 10.61], "O76": [10.48, 0.63, 9.42], "O77": [-0.12, 12.14, -0.79], "O78": [4.79, 2.91, 9.25], "O80": [9.15, 0.91, 0.33], "O81": [5.83, 6.55, -0.09], "O82": [4.48, 3.52, 3.26], "O83": [7.56, 5.18, 4.0], "O84": [10.88, 3.43, 0.83], "O85": [7.51, 2.15, 10.24], "O86": [0.09, 7.06, 7.2], "O87": [5.17, 3.58, 0.34], "O88": [5.69, 9.4, 1.11], "O89": [1.53, 6.54, 0.93], "O90": [3.56, 9.66, 5.16], "O91": [10.63, 3.39, 3.88], "O92": [3.32, 9.13, -1.1], "O93": [6.97, -0.97, 5.24], "O94": [11.14, 3.44, 10.1], "O95": [3.14, 7.42, 8.74], "O96": [12.52, 6.09, 11.04], "O97": [12.63, -2.02, 5.77], "O98": [9.81, 9.19, 4.89], "O99": [1.29, 3.89, 3.0], "O100": [5.81, 8.82, 6.77], "O101": [10.79, 3.92, 7.12], "O102": [11.41, 9.25, 2.5], "O103": [11.02, 6.42, 4.03], "O104": [4.08, 0.76, 5.02]}}, {"charge": "0", "unpaired_electrons": 1, "carriers": "on or beside the defect", "formation_energy_in_r2scan_ev": 5.8, "bonds_of_the_added_Sn": "O at 2.07, O at 2.07, O at 2.09, O at 2.12, O at 2.21 Å", "atoms_with_most_spin": [{"atom": "Sn105", "spin": 0.37}, {"atom": "O82", "spin": 0.12, "from_the_added_atom_angstrom": 2.1, "bonds": "Sn at 2.07, La at 2.52, La at 2.57, La at 2.62, La at 3.03 Å"}], "other_minima": [{"uncorrected_energy_over_this_in_hse06_ev": 0.23, "unpaired_electrons": 1}], "unpaired_electrons_tried_in_either_method": [1], "starts": {"HSE06": 2, "r²SCAN": 25}, "largest_force_ev_per_angstrom": 0.011, "relaxed_positions_of_atoms_that_moved_over_0.15_angstrom": {"La1": [11.94, 4.73, 2.49], "La2": [-0.27, 11.4, 6.74], "La3": [1.33, 1.22, 0.92], "La5": [2.74, 2.17, 7.1], "La6": [9.27, 4.84, 5.41], "La7": [5.61, 7.22, 4.78], "La8": [2.22, 7.02, 10.95], "La9": [0.94, 8.18, 2.53], "La10": [5.02, 7.7, 13.4], "La11": [8.43, 6.7, 8.82], "La13": [8.41, 0.83, 5.82], "La14": [11.82, 1.56, 11.26], "La15": [8.18, 9.3, 6.35], "La16": [5.9, 3.17, 5.25], "La18": [11.06, 11.05, 4.06], "La20": [9.37, 7.85, 3.01], "La21": [12.24, 2.52, 5.46], "La22": [7.93, 1.44, 12.17], "La24": [8.92, 10.77, 9.56], "La25": [5.83, 0.88, 9.18], "La26": [5.1, 10.87, 6.32], "La27": [4.16, 5.4, 8.11], "La28": [10.64, 10.5, 0.53], "La29": [2.32, 11.29, 3.76], "La30": [7.13, 10.66, 2.69], "La31": [6.41, 4.41, 10.74], "La32": [4.3, 11.16, -0.01], "La33": [5.34, 8.6, 9.28], "La34": [7.61, 8.3, -0.23], "La35": [2.29, 10.91, 9.8], "La36": [3.12, 4.65, 1.19], "La37": [2.95, 2.92, 10.48], "La39": [9.41, 2.8, 8.66], "O42": [13.95, 1.16, 9.96], "O43": [10.22, 9.68, 11.16], "O45": [6.03, 0.4, 1.5], "O46": [4.09, 3.97, 6.22], "O47": [10.66, 0.64, 6.16], "O48": [3.72, 12.47, 11.13], "O49": [4.41, 10.71, 8.59], "O50": [10.28, 9.53, 7.97], "O51": [7.29, 8.5, 3.94], "O52": [6.96, 2.69, 3.06], "O53": [8.53, 6.46, 1.27], "O55": [4.0, 5.01, 11.25], "O56": [6.8, -0.38, 10.99], "O58": [7.65, 11.57, 7.63], "O59": [12.77, 0.66, 3.81], "O60": [8.61, 4.66, 9.81], "O61": [3.5, 9.42, 14.43], "O62": [3.33, 0.72, 2.02], "O63": [1.29, 7.14, 4.58], "O64": [8.8, 3.51, 12.88], "O65": [13.23, 9.08, 11.68], "O66": [9.11, 6.93, 6.57], "O67": [1.42, 0.81, 5.75], "O68": [2.3, 3.21, 12.72], "O69": [7.65, 8.68, 9.81], "O70": [4.3, 6.48, 2.87], "O71": [3.74, 6.64, 6.1], "O72": [7.99, 3.02, 6.45], "O73": [8.69, 9.5, 1.48], "O76": [10.58, 0.65, 9.42], "O78": [4.9, 3.06, 9.34], "O79": [6.15, 6.15, 9.11], "O80": [9.26, 0.84, 0.27], "O81": [5.74, 6.29, 0.17], "O82": [4.26, 3.67, 3.27], "O83": [6.97, 5.31, 4.5], "O84": [10.8, 3.48, 0.83], "O85": [7.56, 2.16, 10.04], "O86": [0.11, 7.07, 7.19], "O87": [5.06, 3.1, 0.68], "O88": [5.77, 9.42, 0.99], "O89": [1.51, 6.54, 0.98], "O90": [3.47, 9.85, 5.18], "O92": [3.39, 9.08, -1.02], "O93": [6.98, -0.84, 5.16], "O94": [11.2, 3.47, 10.07], "O95": [3.21, 7.46, 8.84], "O96": [12.61, 6.15, 11.03], "O97": [12.71, -1.95, 5.68], "O98": [9.89, 9.26, 4.92], "O99": [1.17, 3.96, 3.03], "O100": [6.03, 8.64, 6.84], "O101": [10.73, 4.04, 7.07], "O102": [11.4, 9.27, 2.47], "O103": [10.93, 6.4, 4.05], "O104": [4.98, 1.27, 6.75], "Sn105": [4.99, 1.92, 2.44]}}, {"charge": "−1", "unpaired_electrons": 0, "carriers": "on or beside the defect", "lowest_of_the_charges_tried_at_fermi_levels": "above 2.74 eV", "formation_energy_in_r2scan_ev": 7.13, "correction_included_in_hse06_ev": 0.08, "bonds_of_the_added_Sn": "O at 2.03, O at 2.04, O at 2.05 Å", "unpaired_electrons_tried_in_either_method": [0, 2], "starts": {"HSE06": 1, "r²SCAN": 47}, "largest_force_ev_per_angstrom": 0.037, "relaxed_positions_of_atoms_that_moved_over_0.15_angstrom": {"La1": [11.99, 4.7, 2.45], "La2": [-0.36, 11.42, 6.75], "La3": [1.21, 1.23, 0.91], "La4": [11.75, 8.35, 10.03], "La5": [2.74, 2.19, 7.05], "La6": [9.28, 4.78, 5.38], "La7": [5.63, 7.29, 4.82], "La8": [2.21, 7.06, 10.96], "La9": [0.79, 8.07, 2.51], "La10": [4.95, 7.78, 13.44], "La11": [8.41, 6.74, 8.81], "La13": [8.33, 1.02, 5.89], "La14": [11.73, 1.6, 11.23], "La15": [8.24, 9.46, 6.55], "La16": [5.98, 3.31, 5.29], "La17": [12.47, 4.85, 8.63], "La18": [10.96, 10.99, 4.1], "La19": [6.54, 5.15, 1.86], "La20": [9.26, 7.83, 2.98], "La21": [12.26, 2.48, 5.44], "La24": [8.87, 10.98, 9.75], "La26": [5.14, 10.95, 6.2], "La27": [4.06, 5.46, 8.06], "La28": [10.5, 10.58, 0.6], "La29": [2.19, 11.17, 3.77], "La30": [7.16, 10.69, 2.63], "La31": [6.26, 4.53, 10.61], "La32": [4.26, 11.22, -0.03], "La33": [5.31, 8.68, 9.22], "La34": [7.49, 8.31, -0.28], "La35": [2.23, 10.95, 9.79], "La36": [3.19, 4.58, 1.13], "La37": [2.84, 2.96, 10.43], "La38": [10.41, 5.05, 11.79], "La39": [9.32, 2.89, 8.73], "O42": [13.93, 1.21, 9.93], "O43": [10.21, 9.76, 11.15], "O44": [9.39, -0.08, 2.84], "O45": [5.92, 0.6, 1.66], "O46": [4.03, 4.01, 6.16], "O47": [10.59, 0.66, 6.08], "O48": [3.63, 12.51, 11.14], "O49": [4.37, 10.78, 8.49], "O50": [10.26, 9.64, 7.96], "O51": [7.09, 8.5, 3.68], "O52": [7.66, 2.21, 4.01], "O53": [8.47, 6.5, 1.19], "O54": [0.99, 9.99, 7.95], "O55": [3.89, 5.11, 11.13], "O56": [6.74, -0.28, 11.05], "O58": [7.59, 11.66, 7.72], "O59": [12.68, 0.6, 3.81], "O60": [8.58, 4.75, 9.94], "O61": [3.38, 9.3, 14.49], "O62": [3.15, 0.59, 2.02], "O63": [1.23, 7.05, 4.59], "O64": [8.84, 3.46, 13.32], "O65": [13.23, 9.14, 11.68], "O66": [9.12, 6.86, 6.59], "O67": [1.4, 0.79, 5.74], "O68": [2.32, 3.21, 12.69], "O69": [7.63, 8.8, 9.68], "O70": [4.29, 6.33, 2.82], "O71": [3.7, 6.69, 6.06], "O72": [7.94, 3.23, 6.73], "O73": [8.59, 9.41, 1.4], "O76": [10.54, 0.73, 9.32], "O77": [-0.2, 12.21, -0.86], "O78": [4.77, 3.1, 9.26], "O80": [9.02, 0.95, -0.01], "O81": [5.75, 6.57, 0.09], "O82": [4.61, 3.36, 3.09], "O83": [6.98, 5.36, 4.43], "O84": [10.86, 3.46, 0.79], "O85": [7.47, 2.25, 10.06], "O86": [0.05, 7.11, 7.22], "O87": [5.15, 3.67, 0.27], "O88": [5.69, 9.56, 0.98], "O89": [1.53, 6.53, 0.97], "O90": [3.47, 9.83, 5.19], "O91": [10.61, 3.4, 3.87], "O92": [3.38, 9.14, -1.03], "O93": [7.19, -0.85, 5.18], "O94": [11.16, 3.56, 10.08], "O95": [3.15, 7.53, 8.79], "O96": [12.55, 6.19, 11.14], "O97": [12.66, -2.05, 5.71], "O98": [9.78, 9.19, 4.93], "O99": [1.27, 3.89, 2.99], "O100": [6.05, 8.74, 6.78], "O101": [10.74, 4.01, 7.03], "O102": [11.29, 9.22, 2.48], "O103": [10.92, 6.4, 3.98], "O104": [5.06, 1.33, 6.79], "Sn105": [4.7, 1.33, 3.13]}}]}